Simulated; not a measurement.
{"property": "XPS core-level shifts at a defect", "host": "silicon", "formula": "Si", "space_group": "Fd-3m", "defect": "an interstitial N next to an interstitial N", "symbol": "N_i–N_i(0)", "charge": 0, "series": ["Core-level shifts of N in silicon", "Core-level shifts of the host's atoms around an interstitial guest next to an interstitial N in silicon"], "method": "Every value is calculated by DFT, and not measured, in the plane-wave PAW program VASP 6.6.1. The cell has 216 sites, on a lattice from r²SCAN in our DFT code, with one mean-value k-point, a cutoff of 410 eV and the PAW files N and Si_GW. The start is the lowest state of this charge in an earlier search of many sites, shapes and spins, in r²SCAN and HSE06. Its relaxation is in the meta-GGA r²SCAN, as a closed shell. That state's bonds, charges and core levels are used to choose at most three atoms, within 5.5 Å of the defect. On that structure, r²SCAN, the screened hybrid HSE06 and the GGA PBEsol give each one's binding energy as the difference of two total energies (ΔSCF), without and with a whole core hole. Its electron leaves the cell, the valence electrons relax, and the atoms and the other core electrons are held. The hole has no spin, and there is no spin–orbit coupling. Such an energy holds a constant of the PAW file, so only its shift is given, from a reference in the same supercell. Our own code aligns each cell with the perfect one by its far atoms' core levels, and takes out the potential of a charged defect's images, as Kumagai and Oba's point charges (Phys. Rev. B 89, 195205) in the crystal's calculated static permittivity. The warm-ups start from neutral atoms' density, which in a charged cell draws a harmless warning from VASP's mixer (BRMIX).", "definitions": "A positive shift is to a higher binding energy. It's that between two peaks of one sample, with one Fermi level, in the limit of few defects. A defect that moves the Fermi level also moves all the peaks together, which isn't counted. A charged defect's own potential is counted, with no screening by free carriers or by a nearby defect of the other sign. The initial-state part is from the Kohn–Sham core level in the ground state, and the screening part is the rest, which is negative where the electrons screen the hole better than at the reference. The final state is the one that an SCF with a closed shell reached, and there are no satellites, widths or intensities. Few atoms lie beside a dilute defect, so a shift doesn't show that its peak could be seen. A small v is a vacancy.", "lab_check": "This method missed its lab check, whose mark was a mean miss of 25%. On 36 shifts of a host's atom with one or two known bonds changed, r²SCAN's mean miss was 0.63 eV, or 56% of the measured shifts' mean size (59% in HSE06 and 52% in PBEsol). Of the 34 that were measured at 0.3 eV or more, it gave 33 the right sign and 1 almost no shift, but it gave the smaller shift of Si–H in silicon the wrong sign. All are lines of O, C, Si, Ge or As, so no metal's line was checked, and none was measured at a lone defect in a bulk crystal. They are of the same bond at a surface, at an interface or in a film, where its strain, screening and charge differ. Our shift was too large in 13 of the 14 where our defect was charged (mostly O–H), and too small in 15 of the 22 where it was neutral. On 6 shifts between two forms of a guest, mostly in heavily doped or implanted samples, r²SCAN's mean miss was 2.55 eV (89%), with every sign right. Most of that miss is from two shifts in SiO₂ between forms of opposite charge, which it made about 2.5 times too large.", "known_error": "In our tests in r²SCAN, a cell about twice as large moved 35 shifts at 16 charged defects by a mean 0.02 eV (1.5% of their mean size) and at most 0.08, and 12 shifts at 6 neutral ones by a mean 0.04 eV (6%) and at most 0.15, at a deep defect in silicon. A cutoff of 600 eV with harder PAW files for the light elements moved 20 shifts by a mean 0.01 eV (0.7%). Like atoms' core levels in the perfect cells differ by up to 0.04 eV, and mostly by under 0.01, so a shift of under 0.1 eV means little. Searching 61 defects again, with three times the random moves, found a lower state at 7 of their 183 stable charges (4%).", "notes": ["With one k-point, atoms that should be alike beside a deep defect in silicon can differ in their places and shifts, and the most shifted of them is the one given. ", "In our tests on a few gas molecules, the frozen core of this PAW file for Si made Si 2p shifts about 10% larger than all-electron ΔSCF's in PySCF with bonds to F or Cl, and about 20% with bonds to O.", "In the lab check, r²SCAN gave this defect's Si with 2 N at 1.73 to 1.76 Å and 3 Si at 2.31 to 2.48 Å a 2p shift of +0.92 eV from the host's mean line."], "lines": [{"line": "N 1s", "atom": "N1", "which": "the defect's own N", "neighbours_in_r²SCAN": "3 Si at 1.73 to 1.76 Å", "against": "the line of N_Si(-1) in the same crystal", "shift_eV": {"r²SCAN": -0.11, "HSE06": -0.14, "PBEsol": -0.09}, "agreement_between_methods": "The three methods don't settle the sign, as at least one is within 0.1 eV of zero. They span 0.05 eV, or 44% of their mean size.", "parts_in_r²SCAN_eV": {"initial_state": -0.62, "screening": 0.51}, "alignment_and_images_included_in_r²SCAN_eV": 0.27, "reference_sites_in_r²SCAN": [{"neighbours": "3 Si at 1.83 Å"}]}, {"line": "Si 2p", "atom": "Si5", "which": "the Si whose bonds the defect changes most, or one of several such, which is on or near a site of its own, 1.7 Å from the nearest part of the defect", "neighbours_in_r²SCAN": "2 N at 1.73 to 1.76 Å and 3 Si at 2.31 to 2.48 Å", "against": "the line of Si in the perfect crystal", "agreement_between_methods": "The three methods agree on the sign. They span 0.13 eV, or 15% of their mean size.", "parts_in_r²SCAN_eV": {"initial_state": 0.46, "screening": 0.46}, "alignment_and_images_included_in_r²SCAN_eV": 0.03, "reference_sites_in_r²SCAN": [{"neighbours": "4 Si at 2.36 Å"}]}, {"line": "Si 2p", "atom": "Si14", "which": "of the Si at and around the defect, the one with the largest negative initial-state shift, which is on or near a site of its own, 3.3 Å from the nearest part of the defect", "neighbours_in_r²SCAN": "4 Si at 2.31 to 2.36 Å", "against": "the line of Si in the perfect crystal", "shift_eV": {"r²SCAN": -0.22, "HSE06": -0.23, "PBEsol": -0.21}, "agreement_between_methods": "The three methods agree on the sign. They span 0.02 eV, or 9% of their mean size.", "parts_in_r²SCAN_eV": {"initial_state": -0.25, "screening": 0.03}, "alignment_and_images_included_in_r²SCAN_eV": 0.03, "reference_sites_in_r²SCAN": [{"neighbours": "4 Si at 2.36 Å"}]}], "structure_in_r²SCAN": {"shape": "One N lies between the sites, with 3 Si at 1.73 to 1.76 Å. One N lies between the sites, with 3 Si at 1.73 to 1.76 Å. Those two atoms are 2.47 Å apart. Of the host's other atoms, these have drawn apart: Si–Si from 2.36 to 3.13 Å and Si–Si from 2.36 to 3.13 Å.", "largest_force_eV_per_Å": 0.02, "triplet_above_the_closed_shell_at_this_structure_and_k_point_eV": 1.1, "nearest_and_most_shifted_atoms": {"columns": "atom, x, y and z (Å from the defect's middle), and initial-state shift (eV; N 1s and Si 2p) from its own site in the perfect crystal, or for one of the defect's own atoms from its reference", "rows": ["N1 0.813 -0.812 -0.449 -0.62", "N2 -0.813 0.812 0.449 -0.62", "Si3 -1.985 1.984 0.940 +0.31", "Si4 1.986 -1.983 -0.940 +0.31", "Si5 0.331 -0.333 1.146 +0.46", "Si6 -0.330 0.334 -1.146 +0.46", "Si7 0.680 -3.479 -2.156 -0.18", "Si8 3.482 -0.677 -2.156 -0.19", "Si9 -3.482 0.680 2.157 -0.19", "Si10 -0.680 3.481 2.157 -0.18", "Si11 -2.066 -0.771 -2.210 -0.24", "Si12 2.066 0.772 2.211 -0.24", "Si13 0.774 2.067 -2.211 -0.25", "Si14 -0.773 -2.066 2.213 -0.25", "Si15 3.284 -3.282 0.634 +0.14", "Si16 -3.283 3.284 -0.632 +0.14"]}, "references": {"N_Si(-1)": "One N lies 0.76 Å from a 4-fold site of Si, with 3 Si at 1.83 Å."}, "primitive_cell_Å": ["0.0000 2.7221 -2.7221", "-2.7221 -2.7221 0.0000", "0.0000 2.7221 2.7221"], "supercell_matrix": [[-3, -6, -3], [-3, 0, 3], [-3, 0, -3]], "nearest_image_Å": 16.3}, "run_times": ["r²SCAN relaxation in VASP, with core levels, a triplet's single point and Bader charges (218 atoms): 2,298 s on 16 vCPUs (AMD EPYC).", "r²SCAN relaxation of the perfect cell in VASP, with core levels and Bader charges (216 atoms): 645 s on 16 vCPUs (AMD EPYC).", "r²SCAN relaxation in VASP, with core levels and a triplet's single point (216 atoms): 1,553 s on 16 vCPUs (AMD EPYC).", "r²SCAN single point in VASP, and its Bader charges in critic2 (216 atoms): 600 s on 16 vCPUs (AMD EPYC).", "r²SCAN single points without a core hole and with each, in VASP, from a semilocal warm-up, 3 runs (216 to 218 atoms): 972 to 2,404 s each on 16 vCPUs (AMD EPYC).", "HSE06 single point without a core hole, in VASP, from a semilocal warm-up, 3 runs (216 to 218 atoms): 1,399 to 2,196 s each on 16 vCPUs (AMD EPYC, Intel Xeon).", "HSE06 single point with a core hole, in VASP, from a semilocal warm-up, 5 runs (216 to 218 atoms): 1,426 to 2,566 s each on 16 vCPUs (AMD EPYC, Intel Xeon).", "PBEsol single points without a core hole and with each, in VASP, from a semilocal warm-up, 3 runs (216 to 218 atoms): 415 to 2,219 s each on 16 vCPUs (AMD EPYC).", "PBEsol single point without a core hole, in VASP, from a semilocal warm-up (216 atoms): 205 s on 16 vCPUs (AMD EPYC)."]}